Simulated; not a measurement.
{"step": "CHCO* → CHC* + O*", "face": "Rh(111)", "about": "Part of a network of reactions for the thermal atomic layer deposition of Rh on itself. The slab was cut from the crystal at rev-vdW-DF2's lattice (a = 3.811 Å), and is 6.6 Å thick, with its lowest 50% of atoms held. In rev-vdW-DF2's tests of this slab with Cl, CO and an adatom, a finer k-mesh than the energies' moved an energy of adsorption by up to 0.01 eV (0.6%), a wider cell (where the site was the same) by 0.04 eV (2.1%), and more held layers by 0.06 eV (3.0%), where the percentages are of those energies' mean size. The clean slab has no moment in rev-vdW-DF2, but r²SCAN+rVV10 has a magnetic state that is 3 meV an atom lower, which isn't used.", "method": "Plane-wave PAW DFT in our DFT code. rev-vdW-DF2 made the structures and vibrations, from starts that learned potentials proposed, and r²SCAN+rVV10, optB88-vdW and RPBE are single points on those structures. optB88-vdW is close kin to rev-vdW-DF2, so their agreement shows little, and RPBE has no dispersion, so it binds large fragments too weakly. A star marks what is adsorbed. Each fragment is alone in its cell on a clean face, where a film that grows is crowded and rough. Energies are electronic, with no zero-point energy unless they say so. The slab is Rh64, with its lowest 32 atoms held, in a cell of 1.01 nm² by 22.5 Å, with a dipole correction. Its k-mesh is 2×2 shifted for structures and 3×3 shifted for energies, which are extrapolated from a Gaussian smearing of 0.2 eV. Each energy had a search for lower electronic states. rev-vdW-DF2's also tested for a magnet, and the other methods have spin only where it found one. Wavenumbers are with the slab held still, so by the reduced mass the stretch of a bond to one of its atoms is too low, by up to about half where that atom is much the lighter. Reactants and products are each at their lowest found, and apart, from runs that aren't among those timed here. Atoms count as bonded within 1.22 times the sum of their covalent radii plus 0.1 Å, and hollows of different stacking aren't told apart.", "search": "The learned potential PET-MAD began 18 scans and 40 guesses with the bonds half made, and refined the lowest, which it also tried at 24 other places. Another learned potential climbed from 32 copies of the lowest tops. DFT tried 4 of the lowest paths, and a lower one may exist. Moves between sites and conformers are taken to be faster than the step. One calculator jumped between all these structures, which is the likely cause of any warning on its trajectory's energy.", "known_errors": ["Against 15 barriers of small molecules on Ru, Rh, Ir and NiAl, derived from measurements (three are those of functionals that match molecular beams, one of them RPBE), the mean absolute error was 0.41 eV (46% of the mean size) in rev-vdW-DF2, 0.50 (55%) in r²SCAN+rVV10, 0.35 (39%) in optB88-vdW and 0.16 (18%) in RPBE. On average rev-vdW-DF2 put the 7 from the gas 0.56 eV (77%) too low, the 5 splittings on the surface 0.29 eV (31%) too low and the 3 recombinations 0.28 eV (22%) too high. In rev-vdW-DF2, 29 differences between them of over 0.2 eV (0.87 on average) were 58% off, and 86% had the right sign. So rev-vdW-DF2 missed our pass mark (0.2 eV and 25%, with differences under 50% off and 85% right in sign). RPBE met it. Trends between faces are barely tested. No measured case had a halogen, a precursor or a large ligand, or was on Mo or a silicide.", "A random 162 steps were searched again on PET-MAD alone, about three times as hard and from another seed. In rev-vdW-DF2 its top was over 0.1 eV lower (about 14% of a typical barrier) in 24, and that much higher in 11. Only 10 of the lower ones were converged saddles that lead to the products, and those were at most 0.5 eV lower.", "As a test of the program alone, VASP made r²SCAN+rVV10 single points on the same structures for 1099 steps of smaller fragments without spin. Its barriers differed from our DFT code's by a mean 0.004 eV (0.6% of their mean size), and by at most 0.03."], "outcome": "The top is a saddle that was converged on DFT's forces, with a negative curvature along its mode. DFT relaxations from its two sides gave the structures before and after it. Those could stop at 0.05 eV/Å, so either may be a shelf and no true minimum.", "top_above_the_reactants_eV": {"rev-vdW-DF2": 1.83, "r²SCAN+rVV10": 1.81, "optB88-vdW": 1.88, "RPBE": 2.13, "range": "0.32 eV, 17% of their mean size (0.07 eV without RPBE)"}, "reaction_energy_eV": {"rev-vdW-DF2": 0.22, "r²SCAN+rVV10": 0.03, "optB88-vdW": 0.32, "RPBE": 0.56, "range": "0.53 eV, 188% of their mean size (0.29 eV without RPBE)", "signs": "too near zero to tell"}, "rates": {"about": "By transition-state theory, at kT/h over the highest in free energy of the top and the two sides, with no tunnelling, diffusion or count of equivalent paths. Where two fragments meet, a constant is per site, and is to be multiplied by both coverages. The adsorbate's atoms vibrate harmonically on a rigid slab, with imaginary modes and those under 50 cm⁻¹ raised to that, which understates the entropy of what is loosely bound.", "°C": [200, 300, 400], "forward": {"rev-vdW-DF2_zero_point_change_to_the_top_eV": -0.06, "rev-vdW-DF2_prefactor_over_the_top_at_300_°C_per_s": "1.4e+12", "log10_rate_constant_per_s": {"rev-vdW-DF2": [-6.8, -3.4, -1.1], "r²SCAN+rVV10": [-6.6, -3.3, -0.9], "optB88-vdW": [-7.3, -3.9, -1.5], "RPBE": [-10.0, -6.1, -3.3], "range": [3.4, 2.8, 2.4], "range_without_RPBE": [0.7, 0.6, 0.6]}}, "backward": {"rev-vdW-DF2_zero_point_change_to_the_top_eV": -0.01, "rev-vdW-DF2_prefactor_over_the_top_at_300_°C_per_s": "7.3e+12", "log10_rate_constant_per_s": {"rev-vdW-DF2": [-4.2, -1.2, 0.9], "r²SCAN+rVV10": [-6.0, -2.7, -0.3], "optB88-vdW": [-3.7, -0.8, 1.3], "RPBE": [-3.8, -0.9, 1.2], "range": [2.3, 1.9, 1.6], "range_without_RPBE": [2.3, 1.9, 1.6]}}}, "in_rev-vdW-DF2": {"apart": {"CHCO*": "C to 2 Rh; C to 1 Rh", "CHC*": "C to 3 Rh (×2)", "O*": "O to 3 Rh"}, "along_the_path": {"before": {"eV_against_the_top_on_the_structures_mesh": -1.63, "parting_C3–O4_Å": 1.27, "bonded": "C to 2 Rh; C to 3 Rh; O to 1 Rh"}, "top": {"eV_against_the_top_on_the_structures_mesh": 0.0, "parting_C3–O4_Å": 1.9, "bonded": "C to 2 Rh; C to 3 Rh; O to 2 Rh"}, "after": {"eV_against_the_top_on_the_structures_mesh": -1.28, "parting_C3–O4_Å": 3.01, "bonded": "C to 2 Rh; C to 3 Rh; O to 3 Rh"}}, "at_the_top": {"bonds_to_the_slab_Å": {"C1–Rh(s)": [2.03, 2.19], "C3–Rh(s)": [1.91, 2.09, 2.51], "O4–Rh(s)": [1.97, 2.08]}, "own_bonds_Å": {"C1–H2": 1.09, "C1–C3": 1.38}, "bader_charge_e": -0.89, "bader_charges_e": {"C1": -0.21, "H2": 0.12, "C3": -0.11, "O4": -0.69}, "work_function_eV": {"clean": 5.43, "with_it": 5.34}, "d_band_centre_of_the_bonded_atoms_when_clean_eV": -1.77, "largest_move_of_a_slab_atom_Å": 0.16, "wavenumbers_cm-1": "481i 206 269 304 365 478 489 524 690 917 1286 3103", "structure_Å": "C1 0.00 0.00 1.72; H2 0.57 -0.30 2.60; C3 -0.84 1.06 1.46; O4 0.14 2.68 1.56; Rh(s) -0.67 -1.06 0.12; Rh(s) 0.76 1.30 0.13; Rh(s) -2.12 1.36 0.07; Rh(s) -0.70 3.68 0.08"}}, "run_times": ["a search for a fragment's poses with the learned potential PET-MAD (68 atoms): 162 s on 16 vCPUs (AMD EPYC).", "a search for a step's saddles with the learned potential PET-MAD (68 atoms): 526 s on 16 vCPUs (AMD EPYC).", "rev-vdW-DF2 search for a saddle and its ends in our DFT code, with the learned potential PET-MAD choosing the steps, 2 runs (68 atoms): 347 to 598 s each on 16 vCPUs (AMD EPYC).", "rev-vdW-DF2 relaxation of a slab in our DFT code (64 atoms): 27 s on 16 vCPUs (AMD EPYC).", "rev-vdW-DF2 single point on a slab in our DFT code, with a search for lower electronic states, 3 runs (64 to 68 atoms): 21 to 260 s each on 16 vCPUs (AMD EPYC).", "r²SCAN+rVV10 single point on a slab in our DFT code, with a search for lower electronic states, 2 runs (64 to 68 atoms): 103 to 107 s each on 16 vCPUs (AMD EPYC).", "optB88-vdW single point on a slab in our DFT code, with a search for lower electronic states, 2 runs (64 to 68 atoms): 43 to 47 s each on 16 vCPUs (AMD EPYC).", "RPBE single point on a slab in our DFT code, with a search for lower electronic states, 2 runs (64 to 68 atoms): 26 to 51 s each on 16 vCPUs (AMD EPYC).", "searches for saddles and their ends with a learned potential, and not DFT (68 atoms): 11 s on one shared H100.", "rev-vdW-DF2 force constants of an adsorbate by finite differences in our DFT code (68 atoms): 299 s on 16 vCPUs (AMD EPYC)."]}